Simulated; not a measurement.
{"formula": "RbCeTe4", "space_group": "P4/nbm", "property": "Bader charges", "method": {"name": "r²SCAN+rVV10, with Bader's analysis of the density", "program": "our DFT code", "known_error": "In our tests on over 100 crystals, our DFT code's and VASP's mean charges of an element differed by 0.01 e in the median, and by about 0.3 e at most, in perchlorates, where our DFT code's match a calculation with all the electrons."}, "notes": ["A Bader charge is not an oxidation state: in a salt it's usually smaller, and in an alloy it also counts how the atoms share the space.", "Our own script averages the atoms' charges, and gives any maximum of the density on a bond between two like atoms of a non-metal or metalloid to those atoms.", "The values leave out spin–orbit coupling.", "The remaining notes are on the crystal's structure and ground state.", "r²SCAN leaves the 4f electron of trivalent Ce at the Fermi level, which can make an insulator a metal. A partly filled 4f shell has several states in r²SCAN, and a calculation can end in one that is up to 0.1 eV per atom above the lowest.", "Beside the open 4f shell of trivalent Ce, Eu or Yb, the gap in r²SCAN+rVV10 usually opens at the 4f levels, and was 4 to 8 times too narrow in our tests on five oxides.", "r²SCAN+rVV10 can choose the wrong magnetic order, or give one to a crystal that really has none."], "caution": "The crystal's structure or ground state is in some doubt; see the notes after the results.", "structure": {"origin_choice": 2, "cell": {"a": 6.968, "c": 9.049}, "sites": [["Rb", "2a", 0.25, 0.25, 0], ["Ce", "2b", 0.25, 0.25, 0.5], ["Te", "8m", 0.1082, 0.8918, 0.2899]], "relaxed_in": "r²SCAN+rVV10", "starting_structure": "a calculated one from the Open Quantum Materials Database"}, "values": {"mean_charges_e": {"Rb": 0.79, "Ce": 1.66, "Te": -0.61}, "mean_basin_volumes_Å3": {"Rb": 29.9, "Ce": 22.1, "Te": 41.9}}, "ground_state": {"method": "r²SCAN+rVV10", "program": "our DFT code", "energy_above_hull_meV_per_atom": 5, "magnetic_order": "antiferromagnetic", "kind_of_order_is_decided_in_this_method": false}, "notes_on_the_results": {"notes": ["The remaining notes are on the crystal's structure and ground state.", "The magnetic order is undecided, since the lowest states are too close to rank with confidence.", "The gap depends on the order: in r²SCAN+rVV10 and on the same k-points, another state, with a net moment of 1.0 μB per formula unit, has a gap that is 0.07 eV narrower.", "An earlier run with moments ended about 38 meV per atom below the ground state that is given, in a state of the electrons that the final runs didn't find again. So the crystal's energy is probably too high by about that, and the differences between its magnetic orders are in doubt."]}, "run_times": {"this_property": ["Our DFT code, r²SCAN+rVV10 single point with Bader charges (24 atoms, 48 k-points, spin-polarised): 5.3 min on 16 vCPUs (AMD EPYC)."]}}